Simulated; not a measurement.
{"formula": "Ba2(O2)F2", "space_group": "C2/m", "property": "dielectric response", "method": {"name": "r²SCAN perturbation theory, at 0 K", "program": "dft", "known_error": "In our tests against measurements, in r²SCAN, electronic permittivities of main-group and closed-shell compounds were typically 4% too high (65 crystals), and static ones under 20 were 4% off (85, mostly measured at room temperature)."}, "notes": ["The indices and the reflectance, at normal incidence, hold well below the gap and above the vibrations, and the polarisability is by Clausius and Mossotti's relation. A single permittivity is a mean over directions, and the single index and the reflectance follow from the mean electronic permittivity. The principal indices are listed lowest first, and the birefringence is their spread.", "Tensors have x along a and y in the plane of a and b, and a Born tensor is that of the atom at its site's listed position, with a row for each direction of the field.", "The listed frequencies are harmonic, at Γ and transverse, with each degenerate set given once. Stability away from Γ wasn't calculated.", "The remaining notes are on the crystal's structure and ground state.", "The gap in r²SCAN is typically 20 to 30% too narrow, by our tests."], "caution": "The crystal's structure or ground state is in some doubt; see the notes after the results.", "structure": {"cell": {"a": 6.903, "b": 4.712, "c": 6.966, "beta": 93.76}, "sites": [["Ba", "4i", 0.1976, 0, 0.7599], ["O", "4g", 0, 0.342, 0], ["F", "4i", 0.1824, 0, 0.3742]], "relaxed_in": "r²SCAN", "starting_structure": "a calculated one from the Open Quantum Materials Database"}, "values": {"static_permittivity": 8.55, "electronic_permittivity": 2.7, "ionic_permittivity": 5.85, "refractive_index": 1.64, "principal_refractive_indices": [1.604, 1.657, 1.666], "birefringence": 0.062, "reflectance_below_the_gap": 0.059, "electronic_polarisability_Å3_per_formula_unit": 9.75, "static_permittivity_tensor": [[8.61, 0, 0.36], [0, 8.65, 0], [0.36, 0, 8.39]], "electronic_permittivity_tensor": [[2.69, 0, 0.08], [0, 2.78, 0], [0.08, 0, 2.62]], "born_charges_e": [{"site": "Ba", "mean": 2.61, "tensor": [[2.6, 0, 0.19], [0, 2.59, 0], [0.18, 0, 2.65]]}, {"site": "O", "mean": -1.25, "tensor": [[-1.43, 0, -0.13], [0, -1.18, 0], [-0.15, 0, -1.15]]}, {"site": "F", "mean": -1.36, "tensor": [[-1.17, 0, -0.06], [0, -1.42, 0], [-0.03, 0, -1.49]]}], "infrared_active_frequencies_cm-1": [167, 181, 188, 208, 217, 319], "permittivity_that_each_adds": [1.05, 1.39, 1.72, 0.57, 1.06, 0.06], "other_optical_frequencies_cm-1": [67, 83, 135, 161, 180, 236, 239, 282, 881], "highest_polar_longitudinal_frequency_cm-1": 379}, "ground_state": {"method": "r²SCAN", "program": "dft", "energy_above_hull_meV_per_atom": 43, "magnetic_order": "none"}, "notes_on_the_results": {"notes": ["Of the 5.85 that the ions add to the mean permittivity, 1.72 comes from the vibration at 188 cm⁻¹ (kinetic energy 42% O, 40% F and 18% Ba), 1.39 from that at 181 cm⁻¹ (85% O and 13% Ba) and 1.06 from that at 217 cm⁻¹ (66% O and 24% F). The lowest vibration that adds 0.1 or more is at 167 cm⁻¹ (88% F and 11% Ba), and adds 1.05. The polar vibrations' mean frequency, weighted by what each adds and taken over inverse squares, is 188 cm⁻¹.", "The lowest optical vibration's kinetic energy is 78% Ba and 16% O, and the highest one's 100% O.", "The structure's symmetry forbids piezoelectricity.", "The remaining notes are on the crystal's structure and ground state.", "Another structure of this formula, one from OQMD in space group C2/m too but with its atoms arranged differently, lies 25 meV per atom below the crystal."]}, "run_times": {"this_property": ["r²SCAN DFPT Γ-point phonons, permittivity and Born charges with their ground state (6 atoms, 96 k-points, further k-points of its own for the field's response): 8 s on 16 vCPUs (AMD EPYC)."]}}